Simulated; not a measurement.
{"formula": "Ag3MnF8", "space_group": "R-3", "property": "relaxed structure and formation energy", "method": {"name": "r²SCAN+U (U = 1.7 eV on Mn)", "program": "dft", "known_error": "On oxides and halides with a U in our tests, it missed measured formation enthalpies by 0.03 eV per atom and volumes by 1% on average. Its competing phases and elements may have used any of our builds. Put on one zero, their energies agreed within 0.13 meV per atom in nine of ten, but about one magnetic run in fifty ended in another state."}, "notes": ["The hull is built from a list of measured and predicted phases of these elements, in the same method. Most of those were relaxed by a learned potential and then loosely by DFT, which in a few left the potential's cell as it was.", "The energies of the metals with a U, and of O₂, F₂ and Cl₂, each have a shift that is fitted to measured formation enthalpies.", "In our tests on fluorides of Cr and Co, the method favoured the metal's higher valence by about 0.2 eV per metal atom, which bears on the energy above the hull.", "The states at the Fermi level are averaged over about 0.1 eV.", "A label such as F1 counts that element's sites, in the structure's order.", "The formation energy is relative to fcc Ag, Mn's fitted energy and F₂'s fitted energy.", "r²SCAN+U can choose the wrong magnetic order, or give one to a crystal that really has none."], "caution": "Some of these results are doubtful; see the notes after them.", "values": {"formation_energy_eV_per_atom": -1.847, "energy_above_hull_meV_per_atom": 0, "band_gap_eV": 0.0, "states_at_fermi_level_per_eV_per_atom": 0.41, "unenhanced_sommerfeld_coefficient_mJ_per_K2_per_mol_of_atoms": 0.96, "density_g_per_cm3": 5.45, "volume_Å3_per_atom": 13.46, "magnetic_order": "ferromagnetic", "kind_of_order_is_decided_in_this_method": false, "net_moment_μB_per_formula_unit": 2.0, "dimensions_of_bonding": 3, "is_polar": false, "nearest_neighbours_Å": {"Mn–F": 1.83, "Ag–F": 2.16}, "neighbours": {"Ag": "8 F (2 at 2.16 and 6 at 2.44 to 2.76 Å, the nearest two 180° apart)", "Mn": "6 F at 1.83 Å [MnF₆ octahedron]", "F1": "3 Ag at 2.16 Å", "F2": "1 Mn at 1.83 Å and 3 Ag (1 at 2.44, 1 at 2.68 and 1 at 2.76 Å)"}, "shortest_distances_of_other_pairs_Å": {"Ag–Ag": 3.71, "Ag–Mn": 3.71}, "lowest_mixture_of_other_formulas": [{"formula": "Ag2MnF6", "space_group": "P4_2/mnm", "share_of_atoms": 0.75, "formation_energy_eV_per_atom": -2.002, "structure_is_from": "OQMD"}, {"formula": "AgF2", "space_group": "Pbca", "share_of_atoms": 0.25, "formation_energy_eV_per_atom": -1.342, "structure_is_from": "the Materials Project"}], "energy_above_that_mixture_meV_per_atom": -10}, "structure": {"cell": {"a": 7.428, "c": 10.141}, "sites": [["Ag", "9d", 0.5, 0, 0.5], ["Mn", "3b", 0, 0, 0.5], ["F", "6c", 0, 0, 0.1454], ["F", "18f", 0.0985, 0.5417, 0.2677]], "relaxed_in": "r²SCAN+U (U = 1.7 eV on Mn)", "before_relaxation": {"source": "a guess, made by putting other elements into another crystal's structure, and relaxing or resizing it with learned potentials", "space_group": "P-1", "cell": {"a": 5.341, "b": 5.469, "c": 5.477, "alpha": 84.17, "beta": 88.26, "gamma": 87.75}, "sites": [["Ag", "1a", 0, 0, 0], ["Ag", "1e", 0.5, 0.5, 0], ["Ag", "1f", 0.5, 0, 0.5], ["Mn", "1g", 0, 0.5, 0.5], ["F", "2i", 0.1207, 0.2587, 0.3153], ["F", "2i", 0.1962, 0.3631, 0.75], ["F", "2i", 0.2545, 0.6905, 0.3695], ["F", "2i", 0.3575, 0.8538, 0.854]]}}, "notes_on_the_results": {"notes": ["DFT reaches this structure both by itself and after a learned potential has taken the relaxation's first steps. No distortion of lower symmetry was looked for, except any that an order of spins or orbitals brings, so the crystal may be unstable against one.", "Another state ties with parallel spins, which are shown by convention.", "The crystal's relaxation began in space group P-1 with 12 atoms in the primitive cell, and ended within 0.03 Å of the higher symmetry of space group R-3.", "Through its 8 F, Ag shares edges with 8 Ag and 2 Mn, and corners with 2 Mn. Through its 6 F, Mn shares edges with 6 Ag, and corners with 6 Ag.", "Learned potentials relaxed some other structures of this formula and put them higher, and DFT didn't calculate them, so one may still be lower.", "The magnetic order is undecided, since the lowest states are too close to rank with confidence.", "Occupations of the d shells' natural orbitals, out of 1 for each spin, with U = 1.7 eV on Mn: Mn, majority 0.99 × 3, 0.43 × 2 and minority 0.28 × 2, 0.13 × 2, 0.12.", "The electrons with a U may settle in several states, and this is the lowest that a search found in this cell.", "Its Fermi level lies about 0.3 eV below a gap of about 0.9 eV, with 1 hole between them for every 12 atoms.", "The crystal comes out as a metal with its U, which suits insulators: a U favours moments, and an order of charges or orbitals that would open a gap can be missed."]}, "run_times": {"relaxation_and_ground_state": ["The learned potential PET-OMat, first guess at the structure, which DFT may not use (12 atoms): 11 s on 4 vCPUs (AMD EPYC).", "r²SCAN+U single point, 25 runs (12 atoms): from 10 s (32 k-points, spin-polarised, light settings) to 56 s (175 k-points, spin-polarised, light settings) on 4 vCPUs (AMD EPYC), summing to 9.3 min.", "r²SCAN+U single point, 18 runs (spin-polarised, light settings): from 8 s (12 atoms, 196 k-points) to 86 s (24 atoms, 108 k-points) on 16 vCPUs (AMD EPYC), summing to 6.2 min.", "r²SCAN+U search for the lowest filling of the orbitals, 3 runs (12 atoms, spin-polarised, light settings): from 18 s (3×3×3 k-mesh) to 27 s (16 k-points) on 4 vCPUs (AMD EPYC), summing to 69 s.", "r²SCAN+U relaxation, 13 runs (spin-polarised): from 22 s (12 atoms, 96 k-points, 6 steps) to 92 s (24 atoms, 320 k-points, 2 steps) on 16 vCPUs (AMD EPYC), summing to 13 min.", "r²SCAN+U single point with band energies, 2 runs (12 atoms, 640 k-points, spin-polarised): 16 s (bands at 59 k-points) and 34 s (bands at 246 k-points) on 16 vCPUs (AMD EPYC).", "Together these used 6.1 vCPU-hours."]}}